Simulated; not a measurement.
{"formula": "CrP2O6", "space_group": "C2/c", "property": "Bader charges", "method": {"name": "r²SCAN+U (U = 1 eV on Cr), with Bader's analysis of the density", "program": "our DFT code", "known_error": "In our tests on over 100 crystals, our DFT code's and VASP's mean charges of an element differed by 0.01 e in the median, and by about 0.3 e at most, in perchlorates, where our DFT code's match a calculation with all the electrons."}, "notes": ["Sites are numbered by element in the order of the structure's list, and are given only where an element's atoms differ by 0.05 e or more.", "A Bader charge is not an oxidation state: in a salt it's usually smaller, and in an alloy it also counts how the atoms share the space.", "Our own script averages the atoms' charges, and gives any maximum of the density on a bond between two like atoms of a non-metal or metalloid to those atoms.", "The remaining notes are on the crystal's structure and ground state.", "In our tests on oxides, the gap in r²SCAN with a U missed measured ones by 0.5 eV on average, and was about as often too wide as too narrow.", "r²SCAN+U can choose the wrong magnetic order, or give one to a crystal that really has none."], "values": {"mean_charges_e": {"Cr": 1.6, "P": 3.88, "O": -1.56}, "charges_of_unlike_sites_e": {"O1": -1.54, "O2": -1.54, "O3": -1.6}, "mean_basin_volumes_Å3": {"Cr": 10.2, "P": 2.8, "O": 15.1}}, "structure": {"cell": {"a": 10.193, "b": 9.018, "c": 4.966, "beta": 109.51}, "sites": [["Cr", "4e", 0, 0.1118, 0.25], ["P", "8f", 0.2154, 0.4083, 0.2352], ["O", "8f", 0.1277, 0.0796, 0.658], ["O", "8f", 0.1509, 0.2598, 0.1846], ["O", "8f", 0.1558, 0.4958, 0.4508]], "relaxed_in": "r²SCAN+U (U = 1 eV on Cr)", "starting_structure": "a calculated one from the Materials Project"}, "ground_state": {"method": "r²SCAN+U", "program": "our DFT code", "energy_above_hull_meV_per_atom": 79, "magnetic_order": "antiferromagnetic"}, "notes_on_the_results": {"notes": ["The remaining notes are on the crystal's structure and ground state.", "Another structure of this formula, one from the Materials Project in space group C2/c too but with its atoms arranged differently, lies 28 meV per atom below the crystal."]}, "run_times": {"this_property": ["Our DFT code, r²SCAN+U single point with Bader charges (18 atoms, 196 k-points, spin-polarised): 59 s on 16 vCPUs (AMD EPYC)."]}}